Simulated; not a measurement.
{"formula": "AgCrSe2", "space_group": "R-3m", "property": "band gap", "method": {"name": "HSE06, without phonons or spin–orbit coupling", "program": "dft", "known_error": "In our tests on 44 magnetic insulators of 3d metals, HSE06 missed the measured gap, mostly an edge of absorption, by 0.7 eV on average, and was usually too wide."}, "notes": ["Whether the gap is direct is judged in the zone of the magnetic cell, which is twice as large as the crystal's primitive cell and folds its bands.", "HSE06 can open a false gap in a magnetic chalcogenide, pnictide or intermetallic compound of V, Cr, Fe, Co or Ni that is really a metal, or make a real gap far too wide: in one of our tests three times the measured one.", "The remaining notes are on the crystal's structure and ground state.", "The crystal lies 11 meV per atom above another structure of this formula, a measured one (COD 9012117) in space group R3m.", "r²SCAN can choose the wrong magnetic order, or give one to a crystal that really has none."], "structure": {"cell": {"a": 3.714, "c": 22.907}, "sites": [["Ag", "3a", 0, 0, 0], ["Cr", "3b", 0, 0, 0.5], ["Se", "6c", 0, 0, 0.1081]], "relaxed_in": "r²SCAN", "starting_structure": "a calculated one from the Alexandria database"}, "values": {"band_gap_eV": 1.24, "gap_type": "indirect", "least_direct_gap_eV": 1.85}, "measured": ["Measured on AgCrSe2 (ordered layered phase, R3m): band gap 0.5 eV (single crystal, optical conductivity from reflectivity).", "Measured on CrAgSe2 (R3m): smallest direct gap 0.84 eV (film, 100 nm, optical absorption edge)."], "ground_state": {"method": "r²SCAN", "program": "dft", "energy_above_hull_meV_per_atom": 11, "band_gap_eV": 0.8, "magnetic_order": "antiferromagnetic"}, "run_times": {"this_property": ["HSE06 single point with band energies, 2 runs (8 atoms, 49 k-points, bands at 3 k-points, spin-polarised): 35 to 51 s each on 16 vCPUs (AMD EPYC).", "PBEsol+U single point, 6 runs (8 atoms, 16 k-points, spin-polarised): 5 to 7 s each on 4 vCPUs (AMD EPYC), summing to 36 s.", "PBEsol+U search for the lowest filling of the orbitals (8 atoms, 16 k-points, spin-polarised, light settings): 4 s on 4 vCPUs (AMD EPYC).", "Together these used 26 vCPU-minutes."]}}